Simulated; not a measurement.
{"formula": "In2Ta3Cl9", "space_group": "C2/m", "property": "Bader charges", "method": {"name": "r²SCAN+rVV10, with Bader's analysis of the density", "program": "our DFT code", "known_error": "In our tests on over 100 crystals, our DFT code's and VASP's mean charges of an element differed by 0.01 e in the median, and by about 0.3 e at most, in perchlorates, where our DFT code's match a calculation with all the electrons."}, "notes": ["Sites are numbered by element in the order of the structure's list, and are given only where an element's atoms differ by 0.05 e or more.", "A Bader charge is not an oxidation state: in a salt it's usually smaller, and in an alloy it also counts how the atoms share the space.", "Our own script averages the atoms' charges, and gives any maximum of the density on a bond between two like atoms of a non-metal or metalloid to those atoms.", "The values leave out spin–orbit coupling.", "The remaining notes are on the crystal's structure and ground state.", "The gap of a halide in r²SCAN+rVV10 is typically 25 to 35% too narrow, by our tests.", "With spin–orbit coupling a gap in r²SCAN+rVV10 is usually too narrow, so it needn't be nearer the real one than the gap without."], "structure": {"cell": {"a": 11.067, "b": 14.834, "c": 9.483, "beta": 117.2}, "sites": [["In", "8j", 0.1007, 0.1477, 0.34], ["Ta", "4i", 0.3992, 0, 0.1345], ["Ta", "8j", 0.1274, 0.4035, 0.1417], ["Cl", "4g", 0, 0.2686, 0], ["Cl", "4i", 0.1908, 0, 0.6609], ["Cl", "4i", 0.2698, 0, 0.3022], ["Cl", "8j", 0.033, 0.3838, 0.3294], ["Cl", "8j", 0.2096, 0.2218, 0.6745], ["Cl", "8j", 0.2288, 0.1163, 0.9908]], "relaxed_in": "r²SCAN+rVV10", "starting_structure": "a calculated one from the Materials Project"}, "values": {"mean_charges_e": {"In": 0.81, "Ta": 1.43, "Cl": -0.66}, "charges_of_unlike_sites_e": {"Ta1": 1.48, "Ta2": 1.41, "Cl1": -0.64, "Cl2": -0.67, "Cl3": -0.7, "Cl4": -0.62, "Cl5": -0.7, "Cl6": -0.62}, "mean_basin_volumes_Å3": {"In": 30.4, "Ta": 13.7, "Cl": 26.7}}, "ground_state": {"method": "r²SCAN+rVV10", "program": "our DFT code", "energy_above_hull_meV_per_atom": 0, "magnetic_order": "none"}, "run_times": {"this_property": ["Our DFT code, r²SCAN+rVV10 single point with Bader charges (28 atoms, 60 k-points): 33 s on 16 vCPUs (AMD EPYC)."]}}